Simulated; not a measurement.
{"formula": "Ca3Ir3Zn", "space_group": "Cmcm", "property": "optical response and colour of a metal", "method": {"name": "r²SCAN", "program": "dft", "known_error": "In our tests on 21 metals, its reflectance near 633 nm missed the measured one by 4 percentage points in the median, but by 19 to 28 in copper, TiN and AuAl₂, and in an earlier test by 38 in VN."}, "notes": ["The spectrum is that of independent particles, without local fields or spin–orbit coupling. The free electrons' damping isn't calculated, but taken as 0.1 eV. The transitions between bands are smeared by 0.1 eV, and their lifetimes, which would smooth peaks and dips, are left out.", "A reflectance is a flat surface's at normal incidence, and the colour is that of its mirror reflection in daylight. They and ε are means over polarisations. The film is free-standing and has that mean ε, and the sunlight is AM1.5G. The sphere is far smaller than the wavelength, and a value for a range is a mean over photon energy.", "The lowest plasmon is taken as the first energy at which ε₁ rises through zero with an ε₂ under 2, or under 5 if that zero is sharp. The strongest peak of energy loss can lie far higher. Over 8 eV ε₁ often grazes zero, so the plasmon can be many eV wide, and another zero could have counted. Its energy hasn't been tested against measurement."], "values": {"unscreened_plasma_energy_of_free_electrons_eV": 2.97, "least_unscreened_plasma_energy_over_polarisations_eV": 2.88, "polarisation_of_plasmon_and_onset": "none, as they are those of the mean ε", "lowest_plasmon_eV": 11.79, "interband_onset_eV": null, "reflectance_percent": {"450 nm": 46, "550 nm": 49, "633 nm": 49, "650 nm": 49}, "permittivity_at_633_nm": {"ε1": 3.0, "ε2": 18}, "interband_ε2": {"0.5 eV": 48, "0.75 eV": 26, "1 eV": 19, "1.25 eV": 18, "1.5 eV": 17, "2 eV": 17, "3 eV": 11, "5 eV": 5.7}, "colour_CIELAB": {"L*": 76, "a*": -2, "b*": 4, "C*": 4}, "sunlight_absorbed_by_an_opaque_piece_percent": 50, "daylight_through_a_10_nm_film_percent": 27, "width_of_hyperbolic_range_eV": 0.0, "absorption_of_a_small_sphere_in_water_um2_per_um3": {"400 to 700 nm": 17, "700 to 1350 nm": 6.4}, "mean_interband_ε2_from_800_to_2500_nm": 23}, "structure": {"cell": {"a": 4.354, "b": 10.401, "c": 13.251}, "sites": [["Ca", "4c", 0, 0.0132, 0.25], ["Ca", "8f", 0, 0.2763, 0.6069], ["Ir", "4c", 0, 0.321, 0.25], ["Ir", "8f", 0, 0.4343, 0.0868], ["Zn", "4a", 0, 0, 0]], "relaxed_in": "r²SCAN", "starting_structure": "a calculated one from the Alexandria database"}, "ground_state": {"method": "r²SCAN", "program": "dft", "energy_above_hull_meV_per_atom": 22, "magnetic_order": "none"}, "notes_on_the_results": {"notes": ["The free electrons' plasma energy is 2.97 eV (3.1 along a, 2.9 along b and 2.9 along c). The mean ε₁ first rises through zero at 1.00 eV, but with an ε₂ of 20 that is too damped to count as a plasmon. The lowest zero that is sharp, or has little loss, is the plasmon at 11.79 eV.", "The mean ε₂ of the transitions between bands is already over 1 at 0.3 eV, the lowest energy that is looked at, so no onset is given. A clear window, in which it stays under 1 just above the plasmon, is looked for only where the plasmon lies under 5 eV.", "At 633 nm, by axis, ε is 3.7 + 13i along a, 9.3 + 18i along b and −4.1 + 23i along c. Depending on the polarisation, it reflects 42% along a, 47% along b and 59% along c, a contrast of 17 points.", "The absorption of a small sphere of it in water has no strong, clear peak between 0.5 and 5 eV, but rises to 88 μm² per μm³ by 5 eV. The sphere's plasmon needs ε₁ near −3.5 and a small ε₂.", "From 1.79 eV to 4.18 eV, ε₁ is negative for one polarisation and positive for another, and that is the widest of several such stretches. But to count as hyperbolic it has to be larger in size than ε₂ in both, and no such range is 0.05 eV wide. Within that stretch it comes nearest at 3.92 eV, where ε is −2.0 + 9.4i along a, 3.8 + 9.7i along b and −3.6 + 9.3i along c."]}, "run_times": {"this_property": ["r²SCAN single point with independent-particle optics (14 atoms, 240 k-points, 120-point k-mesh for the optics, 239 bands, k·p interpolation between the k-points): 5.1 min on 4 vCPUs (AMD EPYC)."]}}